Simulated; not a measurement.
{"formula": "Cu2CdTe3O8Cl2", "space_group": "P2/c", "property": "electric field gradients and quadrupole couplings", "method": {"name": "r²SCAN+U+rVV10 (U = 3 eV on Cu)", "program": "dft", "known_error": "In our tests on 74 crystals, none a known magnet or with a U, 83 quadrupole couplings lay typically 10% from the measured ones, but small ones can be far off, and in four salts with nearly degenerate d orbitals Fe's Mössbauer splittings were mostly 1.6 to 3 times too large."}, "notes": ["The gradients are for atoms at rest. Vzz is the tensor's principal value of largest size. A coupling is the size of eQVzz/h, for the isotope's tabulated quadrupole moment Q (Stone, IAEA, INDC(NDS)-0833, 2021). A site's number counts its element's sites in the structure's order.", "Spin–orbit coupling is left out, which can move the gradients at and beside Te. In our tests it moved some heavy elements' by next to nothing, and Bi's in Bi₂Se₃ by over half.", "The gradients are those of the magnetic state, whose order, uneven filling of the orbitals or slight distortion can give a site a gradient or an asymmetry that the structure's symmetry forbids. Where it makes a site's atoms differ, the largest is given. An NQR line leaves out the hyperfine field of that order, which would split it.", "The remaining notes are on the crystal's structure and ground state.", "In our tests on ten oxides and oxychlorides of divalent Cu, the gap in r²SCAN with a U missed measured ones by 0.4 eV on average, and was from 1.0 too narrow to 0.4 too wide.", "r²SCAN+U+rVV10 can choose the wrong magnetic order, or give one to a crystal that really has none."], "caution": "Some of these results are doubtful; see the notes after them.", "structure": {"cell": {"a": 8.505, "b": 7.897, "c": 7.924, "beta": 100.05}, "sites": [["Cu", "4g", 0.3565, 0.0979, 0.4139], ["Cd", "2e", 0, 0.8338, 0.25], ["Te", "2e", 0, 0.2523, 0.25], ["Te", "4g", 0.3379, 0.3314, 0.0678], ["Cl", "4g", 0.259, 0.2954, 0.6843], ["O", "4g", 0.1178, 0.262, 0.0294], ["O", "4g", 0.1303, 0.0773, 0.3567], ["O", "4g", 0.352, 0.3211, 0.3094], ["O", "4g", 0.4114, 0.1059, 0.0511]], "relaxed_in": "r²SCAN+U+rVV10 (U = 3 eV on Cu)", "starting_structure": "a calculated one from the Materials Cloud three-dimensional crystals database, as copied in the data set Massive Atomic Diversity"}, "values": {"sites": {"Cu": {"Vzz_1e21_V_per_m2": -12.1, "asymmetry": 0.14, "Vzz_axis": "at 88° to its shortest bond (to O)", "isotope": "63Cu", "quadrupole_coupling_size_MHz": 64.5, "highest_NQR_line_MHz": 32.3}, "Cd": {"Vzz_1e21_V_per_m2": 4.28, "asymmetry": 0.8}, "Te1": {"Vzz_1e21_V_per_m2": -50.9, "asymmetry": 0.52}, "Te2": {"Vzz_1e21_V_per_m2": -49.1, "asymmetry": 0.18}, "Cl": {"Vzz_1e21_V_per_m2": 6.01, "asymmetry": 0.26, "isotope": "35Cl", "quadrupole_coupling_size_MHz": 11.9, "highest_NQR_line_MHz": 6.0}, "O1": {"Vzz_1e21_V_per_m2": 10.1, "asymmetry": 0.9, "isotope": "17O", "quadrupole_coupling_size_MHz": 6.26, "highest_NQR_line_MHz": 1.68}, "O2": {"Vzz_1e21_V_per_m2": 11.6, "asymmetry": 0.64, "isotope": "17O", "quadrupole_coupling_size_MHz": 7.21, "highest_NQR_line_MHz": 2.02}, "O3": {"Vzz_1e21_V_per_m2": 9.91, "asymmetry": 0.3, "isotope": "17O", "quadrupole_coupling_size_MHz": 6.13, "highest_NQR_line_MHz": 1.81}, "O4": {"Vzz_1e21_V_per_m2": 9.81, "asymmetry": 0.8, "isotope": "17O", "quadrupole_coupling_size_MHz": 6.07, "highest_NQR_line_MHz": 1.66}}}, "ground_state": {"method": "r²SCAN+U+rVV10", "program": "dft", "energy_above_hull_meV_per_atom": 5, "magnetic_order": "antiferromagnetic"}, "notes_on_the_results": {"notes": ["Among the atoms of Cu, Vzz lies along 2 different directions.", "By Löwdin's projections, Cu's d orbitals hold 9.26 electrons, and dxy + dx²−y² − (dxz + dyz)/2 − dz² is −0.65, with z along the axis of Vzz. These counts move charge from anions to cations, so they compare only between sites with like neighbours, and to about 0.03 electron. A positive imbalance makes Vzz more positive, but uneven p orbitals, which aren't counted, often outweigh it.", "Where the asymmetry is near 1, Vzz's sign and axis say little.", "The remaining notes are on the crystal's structure and ground state.", "The electrons with a U may settle in several states, and this is the lowest that a search found in this cell."]}, "run_times": {"this_property": ["r²SCAN+U+rVV10 single point with electric field gradients (32 atoms, 80 k-points, spin-polarised): 2.1 min on 16 vCPUs (AMD EPYC).", "r²SCAN+U+rVV10 single point (32 atoms, 80 k-points, spin-polarised): 2.5 min on 16 vCPUs (AMD EPYC).", "Together these used 74 vCPU-minutes."]}}